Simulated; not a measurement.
{"formula": "Ca6In2ON", "space_group": "Fm-3m", "property": "relaxed structure and formation energy", "method": {"name": "r²SCAN", "program": "dft", "known_error": "On compounds other than oxides and halides in our tests, it missed measured formation enthalpies by 0.06 eV per atom and volumes by 1.6% on average. Its competing phases and elements may have used any of our builds. Put on one zero, their energies agreed within 0.13 meV per atom in nine of ten, but about one magnetic run in fifty ended in another state."}, "notes": ["A learned potential took the relaxation's first steps, and DFT finished it. No distortion of lower symmetry was looked for, except any that an order of spins or orbitals brings, so the crystal may be unstable against one.", "The hull is built from a list of measured and predicted phases of these elements, in the same method. Most of those were relaxed by a learned potential and then loosely by DFT, which in a few left the potential's cell as it was.", "The states at the Fermi level are averaged over about 0.1 eV.", "Our list of phases has no other structure of this formula, so none was compared."], "caution": "Some of these results are doubtful; see the notes after them.", "structure": {"cell": {"a": 9.788}, "sites": [["Ca", "24e", 0.2526, 0, 0], ["In", "8c", 0.25, 0.25, 0.25], ["O", "4a", 0, 0, 0], ["N", "4b", 0.5, 0.5, 0.5]], "relaxed_in": "r²SCAN", "before_relaxation": {"source": "a calculated one from the Alexandria database", "space_group": "Fm-3m", "cell": {"a": 9.848}, "sites": [["Ca", "24e", 0.2527, 0, 0], ["In", "8c", 0.25, 0.25, 0.25], ["O", "4a", 0, 0, 0], ["N", "4b", 0.5, 0.5, 0.5]]}}, "values": {"formation_energy_eV_per_atom": -1.189, "energy_above_hull_meV_per_atom": 26, "cohesive_energy_eV_per_atom": 3.68, "band_gap_eV": 0.0, "states_at_fermi_level_per_eV_per_atom": 0.61, "unenhanced_sommerfeld_coefficient_mJ_per_K2_per_mol_of_atoms": 1.43, "density_g_per_cm3": 3.54, "volume_Å3_per_atom": 23.44, "magnetic_order": "ferromagnetic", "kind_of_order_is_decided_in_this_method": false, "dimensions_of_bonding": 3, "is_polar": false, "nearest_neighbours_Å": {"Ca–N": 2.42, "Ca–O": 2.47, "Ca–In": 3.46}, "neighbours": {"Ca": "1 N at 2.42 Å, 1 O at 2.47 Å (N–Ca–O 180°), 8 Ca (4 at 3.42 and 4 at 3.50 Å) and 4 In at 3.46 Å", "In": "12 Ca at 3.46 Å [cuboctahedron]", "O": "6 Ca at 2.47 Å [OCa₆ octahedron]", "N": "6 Ca at 2.42 Å [NCa₆ octahedron]"}, "lowest_mixture_of_other_formulas": [{"formula": "Ca6In2N", "space_group": "Fm-3m", "share_of_atoms": 0.45, "formation_energy_eV_per_atom": -0.649, "structure_is_from": "Alexandria"}, {"formula": "Ca4In2N", "space_group": "I4_1/amd", "share_of_atoms": 0.35, "formation_energy_eV_per_atom": -0.797, "structure_is_from": "the Materials Project"}, {"formula": "CaO", "space_group": "Fm-3m", "share_of_atoms": 0.2, "formation_energy_eV_per_atom": -3.219, "structure_is_from": "the Materials Project"}], "energy_above_that_mixture_meV_per_atom": 26}, "notes_on_the_results": {"notes": ["The formation energy is relative to fcc Ca, tetragonal In, O₂ molecules and N₂ molecules.", "The magnetic order is undecided, since the lowest states are too close to rank with confidence. DFT often gives a metal weak moments that the real one lacks, so this one's may not be real."]}, "run_times": {"relaxation_and_ground_state": ["The learned potential PET-MAD, first guess at the structure, which DFT may not use (10 atoms): 14 s on 4 vCPUs (AMD EPYC).", "r²SCAN single point, 8 runs (10 atoms): from 6 s (5×5×5 k-mesh, light settings) to 24 s (7×7×7 k-mesh, spin-polarised) on 4 vCPUs (AMD EPYC), summing to 89 s.", "r²SCAN single point, 2 runs (20 atoms, 108 k-points, spin-polarised, light settings): 11 to 12 s each on 16 vCPUs (AMD EPYC).", "r²SCAN relaxation, 2 runs (10 atoms, 6×6×6 k-mesh, spin-polarised, 4 steps): 10 s each on 16 vCPUs (AMD EPYC).", "r²SCAN single point with band energies (10 atoms, 7×7×7 k-mesh, bands at 45 k-points, spin-polarised): 13 s on 16 vCPUs (AMD EPYC).", "Together these used 22 vCPU-minutes."]}}